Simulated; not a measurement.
{"formula": "Ca4MnFe3Si10O30", "space_group": "P1", "property": "electric field gradients and quadrupole couplings", "method": {"name": "r²SCAN+U (U = 1.7 eV on Mn and 2.5 eV on Fe)", "program": "dft", "known_error": "In our tests on 74 crystals, none a known magnet or with a U, 83 quadrupole couplings lay typically 10% from the measured ones, but small ones can be far off, and in four salts with nearly degenerate d orbitals Fe's Mössbauer splittings were mostly 1.6 to 3 times too large."}, "notes": ["The gradients are for atoms at rest. Vzz is the tensor's principal value of largest size. A coupling is the size of eQVzz/h, for the isotope's tabulated quadrupole moment Q (Stone, IAEA, INDC(NDS)-0833, 2021). A site's number counts its element's sites in the structure's order.", "The gradients are those of the magnetic state, whose order, uneven filling of the orbitals or slight distortion can give a site a gradient or an asymmetry that the structure's symmetry forbids. Where it makes a site's atoms differ, the largest is given. An NQR line leaves out the hyperfine field of that order, which would split it.", "The remaining notes are on the crystal's structure and ground state.", "In our tests on oxides, the gap in r²SCAN with a U missed measured ones by 0.5 eV on average, and was about as often too wide as too narrow.", "r²SCAN+U can choose the wrong magnetic order, or give one to a crystal that really has none."], "caution": "Some of these results are doubtful; see the notes after them.", "values": {"sites": {"Ca1": {"Vzz_1e21_V_per_m2": -7.1, "asymmetry": 0.46, "isotope": "43Ca", "quadrupole_coupling_size_MHz": 7.01, "highest_NQR_line_MHz": 1.47}, "Ca2": {"Vzz_1e21_V_per_m2": 5.03, "asymmetry": 0.43, "isotope": "43Ca", "quadrupole_coupling_size_MHz": 4.96, "highest_NQR_line_MHz": 1.04}, "Ca3": {"Vzz_1e21_V_per_m2": 4.27, "asymmetry": 0.38, "isotope": "43Ca", "quadrupole_coupling_size_MHz": 4.21, "highest_NQR_line_MHz": 0.889}, "Ca4": {"Vzz_1e21_V_per_m2": -7.29, "asymmetry": 0.62, "isotope": "43Ca", "quadrupole_coupling_size_MHz": 7.2, "highest_NQR_line_MHz": 1.48}, "Mn": {"Vzz_1e21_V_per_m2": -6.26, "asymmetry": 0.41, "Vzz_axis": "at 86° to its shortest bond (to O)", "isotope": "55Mn", "quadrupole_coupling_size_MHz": 49.9, "highest_NQR_line_MHz": 14.5}, "Fe1": {"Vzz_1e21_V_per_m2": 5.83, "asymmetry": 0.17}, "Fe2": {"Vzz_1e21_V_per_m2": 5.11, "asymmetry": 0.33}, "Fe3": {"Vzz_1e21_V_per_m2": 4.23, "asymmetry": 0.66}, "Si1": {"Vzz_1e21_V_per_m2": -3.74, "asymmetry": 0.55}, "Si2": {"Vzz_1e21_V_per_m2": -3.99, "asymmetry": 0.73}, "Si3": {"Vzz_1e21_V_per_m2": -5.2, "asymmetry": 0.3}, "Si4": {"Vzz_1e21_V_per_m2": 3.04, "asymmetry": 0.38}, "Si5": {"Vzz_1e21_V_per_m2": 3.14, "asymmetry": 0.35}, "Si6": {"Vzz_1e21_V_per_m2": -5.16, "asymmetry": 0.25}, "Si7": {"Vzz_1e21_V_per_m2": -4.48, "asymmetry": 0.76}, "Si8": {"Vzz_1e21_V_per_m2": -3.73, "asymmetry": 0.34}, "Si9": {"Vzz_1e21_V_per_m2": -2.05, "asymmetry": 0.64}, "Si10": {"Vzz_1e21_V_per_m2": -2.45, "asymmetry": 0.41}, "O1": {"Vzz_1e21_V_per_m2": 5.48, "asymmetry": 0.45, "isotope": "17O", "quadrupole_coupling_size_MHz": 3.39, "highest_NQR_line_MHz": 0.982}, "O2": {"Vzz_1e21_V_per_m2": 6.82, "asymmetry": 0.85, "isotope": "17O", "quadrupole_coupling_size_MHz": 4.22, "highest_NQR_line_MHz": 1.14}, "O3": {"Vzz_1e21_V_per_m2": 6.46, "asymmetry": 0.69, "isotope": "17O", "quadrupole_coupling_size_MHz": 4.0, "highest_NQR_line_MHz": 1.11}, "O4": {"Vzz_1e21_V_per_m2": 8.43, "asymmetry": 0.58, "isotope": "17O", "quadrupole_coupling_size_MHz": 5.22, "highest_NQR_line_MHz": 1.48}, "O5": {"Vzz_1e21_V_per_m2": 7.49, "asymmetry": 0.35, "isotope": "17O", "quadrupole_coupling_size_MHz": 4.63, "highest_NQR_line_MHz": 1.36}, "O6": {"Vzz_1e21_V_per_m2": 6.67, "asymmetry": 0.05, "isotope": "17O", "quadrupole_coupling_size_MHz": 4.13, "highest_NQR_line_MHz": 1.24}, "O7": {"Vzz_1e21_V_per_m2": 8.51, "asymmetry": 0.31, "isotope": "17O", "quadrupole_coupling_size_MHz": 5.27, "highest_NQR_line_MHz": 1.55}, "O8": {"Vzz_1e21_V_per_m2": 8.52, "asymmetry": 0.17, "isotope": "17O", "quadrupole_coupling_size_MHz": 5.28, "highest_NQR_line_MHz": 1.57}, "O9": {"Vzz_1e21_V_per_m2": 7.04, "asymmetry": 0.28, "isotope": "17O", "quadrupole_coupling_size_MHz": 4.36, "highest_NQR_line_MHz": 1.29}, "O10": {"Vzz_1e21_V_per_m2": 3.64, "asymmetry": 0.49, "isotope": "17O", "quadrupole_coupling_size_MHz": 2.25, "highest_NQR_line_MHz": 0.649}, "O11": {"Vzz_1e21_V_per_m2": 3.63, "asymmetry": 0.47, "isotope": "17O", "quadrupole_coupling_size_MHz": 2.25, "highest_NQR_line_MHz": 0.649}, "O12": {"Vzz_1e21_V_per_m2": 6.95, "asymmetry": 0.28, "isotope": "17O", "quadrupole_coupling_size_MHz": 4.3, "highest_NQR_line_MHz": 1.27}, "O13": {"Vzz_1e21_V_per_m2": 8.51, "asymmetry": 0.16, "isotope": "17O", "quadrupole_coupling_size_MHz": 5.27, "highest_NQR_line_MHz": 1.57}, "O14": {"Vzz_1e21_V_per_m2": 8.39, "asymmetry": 0.34, "isotope": "17O", "quadrupole_coupling_size_MHz": 5.19, "highest_NQR_line_MHz": 1.52}, "O15": {"Vzz_1e21_V_per_m2": 8.0, "asymmetry": 0.13, "isotope": "17O", "quadrupole_coupling_size_MHz": 4.95, "highest_NQR_line_MHz": 1.48}, "O16": {"Vzz_1e21_V_per_m2": 7.77, "asymmetry": 0.32, "isotope": "17O", "quadrupole_coupling_size_MHz": 4.81, "highest_NQR_line_MHz": 1.42}, "O17": {"Vzz_1e21_V_per_m2": 8.45, "asymmetry": 0.59, "isotope": "17O", "quadrupole_coupling_size_MHz": 5.23, "highest_NQR_line_MHz": 1.48}, "O18": {"Vzz_1e21_V_per_m2": 5.51, "asymmetry": 0.54, "isotope": "17O", "quadrupole_coupling_size_MHz": 3.41, "highest_NQR_line_MHz": 0.974}, "O19": {"Vzz_1e21_V_per_m2": 7.12, "asymmetry": 0.82, "isotope": "17O", "quadrupole_coupling_size_MHz": 4.41, "highest_NQR_line_MHz": 1.2}, "O20": {"Vzz_1e21_V_per_m2": 5.36, "asymmetry": 0.45, "isotope": "17O", "quadrupole_coupling_size_MHz": 3.32, "highest_NQR_line_MHz": 0.96}, "O21": {"Vzz_1e21_V_per_m2": 6.17, "asymmetry": 0.09, "isotope": "17O", "quadrupole_coupling_size_MHz": 3.82, "highest_NQR_line_MHz": 1.14}, "O22": {"Vzz_1e21_V_per_m2": 4.53, "asymmetry": 0.66, "isotope": "17O", "quadrupole_coupling_size_MHz": 2.8, "highest_NQR_line_MHz": 0.785}, "O23": {"Vzz_1e21_V_per_m2": 5.49, "asymmetry": 0.49, "isotope": "17O", "quadrupole_coupling_size_MHz": 3.4, "highest_NQR_line_MHz": 0.978}, "O24": {"Vzz_1e21_V_per_m2": 8.36, "asymmetry": 0.44, "isotope": "17O", "quadrupole_coupling_size_MHz": 5.18, "highest_NQR_line_MHz": 1.5}, "O25": {"Vzz_1e21_V_per_m2": -5.89, "asymmetry": 0.62, "isotope": "17O", "quadrupole_coupling_size_MHz": 3.64, "highest_NQR_line_MHz": 1.03}, "O26": {"Vzz_1e21_V_per_m2": -4.67, "asymmetry": 0.89, "isotope": "17O", "quadrupole_coupling_size_MHz": 2.89, "highest_NQR_line_MHz": 0.778}, "O27": {"Vzz_1e21_V_per_m2": 5.93, "asymmetry": 0.45, "isotope": "17O", "quadrupole_coupling_size_MHz": 3.67, "highest_NQR_line_MHz": 1.06}, "O28": {"Vzz_1e21_V_per_m2": 5.64, "asymmetry": 0.47, "isotope": "17O", "quadrupole_coupling_size_MHz": 3.49, "highest_NQR_line_MHz": 1.01}, "O29": {"Vzz_1e21_V_per_m2": 4.72, "asymmetry": 0.92, "isotope": "17O", "quadrupole_coupling_size_MHz": 2.92, "highest_NQR_line_MHz": 0.784}, "O30": {"Vzz_1e21_V_per_m2": 5.79, "asymmetry": 0.19, "isotope": "17O", "quadrupole_coupling_size_MHz": 3.59, "highest_NQR_line_MHz": 1.07}}}, "structure": {"cell": {"a": 6.565, "b": 7.467, "c": 11.622, "alpha": 102.26, "beta": 93.08, "gamma": 93.22}, "sites": [["Ca", "1a", 0, 0, 0], ["Ca", "1a", 0.1407, 0.4849, 0.5564], ["Ca", "1a", 0.5224, 1.0293, 0.5321], ["Ca", "1a", 0.6575, 0.4945, 0.0943], ["Mn", "1a", 0.7577, 0.6651, 0.4043], ["Fe", "1a", -0.0081, 0.3054, 0.2729], ["Fe", "1a", 0.6611, 0.1976, 0.8167], ["Fe", "1a", 0.9026, 0.8491, 0.6896], ["Si", "1a", 0.0341, 0.071, 0.4914], ["Si", "1a", 0.1585, 0.2308, 0.758], ["Si", "1a", 0.1677, 0.5462, 0.0992], ["Si", "1a", 0.2442, 0.7314, 0.3579], ["Si", "1a", 0.4134, 0.7821, 0.7322], ["Si", "1a", 0.4911, 0.9586, 0.9917], ["Si", "1a", 0.5002, 0.2747, 0.3301], ["Si", "1a", 0.6263, 0.444, 0.599], ["Si", "1a", 0.7055, 0.9333, 0.2147], ["Si", "1a", 0.9483, 0.5682, 0.8777], ["O", "1a", -0.0127, 0.4119, 0.1346], ["O", "1a", 0.0462, 0.6653, 0.0113], ["O", "1a", 0.0532, 0.6047, 0.3926], ["O", "1a", 0.1001, 0.4458, 0.7879], ["O", "1a", 0.1718, 0.1856, 0.6112], ["O", "1a", 0.1939, 0.7974, 0.6629], ["O", "1a", 0.2012, 0.9478, 0.4169], ["O", "1a", 0.2515, 0.7026, 0.2181], ["O", "1a", 0.28, 0.3179, 0.2881], ["O", "1a", 0.3153, 0.0572, 0.0582], ["O", "1a", 0.344, 0.4494, 0.0325], ["O", "1a", 0.3746, 0.1883, 0.8059], ["O", "1a", 0.4049, 0.8054, 0.8719], ["O", "1a", 0.4581, 0.5661, 0.6723], ["O", "1a", 0.4647, 0.7133, 0.4268], ["O", "1a", 0.4951, 0.3278, 0.4781], ["O", "1a", 0.5554, 0.0571, 0.3048], ["O", "1a", 0.6004, 0.9124, 0.6985], ["O", "1a", 0.6107, 0.8393, 0.0802], ["O", "1a", 0.6741, 0.0905, 0.9559], ["O", "1a", 0.7003, 0.2855, 0.6605], ["O", "1a", 0.6877, 0.3947, 0.2916], ["O", "1a", 0.7585, 0.4377, 0.9002], ["O", "1a", 0.7602, 0.7566, 0.2679], ["O", "1a", 0.7978, 0.5876, 0.5631], ["O", "1a", 0.8599, 0.9345, 0.5271], ["O", "1a", 0.8898, 0.7404, 0.8224], ["O", "1a", 0.9012, 0.0596, 0.1945], ["O", "1a", 0.9697, 0.1011, 0.7899], ["O", "1a", 0.9603, 0.2324, 0.4322]], "relaxed_in": "r²SCAN+U (U = 1.7 eV on Mn and 2.5 eV on Fe)", "starting_structure": "a calculated one from the Materials Project"}, "ground_state": {"method": "r²SCAN+U", "program": "dft", "energy_above_hull_meV_per_atom": 59, "magnetic_order": "antiferromagnetic"}, "notes_on_the_results": {"notes": ["By Löwdin's projections, Mn's d orbitals hold 4.96 electrons, and dxy + dx²−y² − (dxz + dyz)/2 − dz² is −0.44, with z along the axis of Vzz. These counts move charge from anions to cations, so they compare only between sites with like neighbours, and to about 0.03 electron. A positive imbalance makes Vzz more positive, but uneven p orbitals, which aren't counted, often outweigh it.", "Where the asymmetry is near 1, Vzz's sign and axis say little.", "The remaining notes are on the crystal's structure and ground state.", "The crystal's relaxation moved far from the starting structure.", "The electrons with a U may settle in several states, and this is the lowest that a search found in this cell."]}, "run_times": {"this_property": ["r²SCAN+U single point with electric field gradients (96 atoms, 48 k-points, spin-polarised): 38 min on 16 vCPUs (AMD EPYC).", "r²SCAN+U single point (96 atoms, 48 k-points, spin-polarised): 10 min on 32 vCPUs (AMD EPYC).", "Together these used 16 vCPU-hours."]}}